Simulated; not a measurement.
{"formula": "GdSi", "space_group": "Pnma", "property": "relaxed structure and ground state", "method": {"name": "r²SCAN0", "program": "dft", "in_general": "The crystal is relaxed with density functional theory in a plane-wave PAW code, using r²SCAN0, a hybrid of r²SCAN with a quarter of exact exchange, with spin. DFT starts from a learned potential's guess (PET-MAD or PET-OMat) where that lies near the starting structure, and from the starting structure too where the guess goes far. A few collinear magnetic orders are tried wherever a moment survives, and the relaxation keeps the starting symmetry unless such an order lowers it. All this is at 0 K, for perfectly ordered crystals, without zero-point energy, spin–orbit coupling, a Hubbard U or long-range dispersion forces. Here r²SCAN relaxes each crystal first and searches its magnetic orders. r²SCAN0 then relaxes it again on a coarser k-mesh, and its energy is corrected to the usual mesh by the change that r²SCAN shows between the two. In HSE06, where we tested it, that leaves an error of about 2 meV per atom in an insulator, and up to 20 in a metal. Where both functionals give a crystal no moments and a gap of over 0.15 eV, and r²SCAN shows that the coarser mesh displaces its structure, that is corrected in the same way."}, "notes": ["r²SCAN0 began from r²SCAN's result, and ran on a coarser k-mesh. Its energy is corrected to the usual mesh by the change that r²SCAN shows between the two, which in a metal leaves it uncertain by 5 to 20 meV per atom."], "values": {"volume_Å3_per_atom": 22.28, "density_g_per_cm3": 6.91, "formation_energy_eV_per_atom": -0.84, "band_gap_eV": 0.0, "magnetic_order": "ferromagnetic", "net_spin_moment_μB_per_formula_unit": 7.77, "largest_atomic_spin_moment_μB": 7.31}, "structure": {"cell": {"a": 7.927, "b": 3.895, "c": 5.773}, "sites": [["Gd", "4c", 0.1777, 0.25, 0.1149], ["Si", "4c", 0.0339, 0.25, 0.6187]], "relaxed_in": "r²SCAN0", "starting_structure": "a measured one from the Crystallography Open Database", "before_relaxation": {"space_group": "Pnma", "cell": {"a": 7.973, "b": 3.858, "c": 5.753}, "sites": [["Gd", "4c", 0.1791, 0.25, 0.1143], ["Si", "4c", 0.0371, 0.25, 0.6269]]}}, "measured": ["Measured at an unlisted temperature: a = 7.973 Å, b = 3.858 Å and c = 5.753 Å (Nagaki and Simon, Acta Crystallographica C, 1990; COD 9007791). The relaxed volume is 0.7% larger. In the measured cell, the relaxed fractional coordinates put every atom within 0.06 Å of its measured place."], "notes_on_the_results": {"notes": ["Relaxed GdSi: space group Pnma, 8 atoms in the primitive cell, 22.28 Å³ per atom, 6.91 g/cm³", "Neighbours: Gd has 7 Si at 3.00 to 3.13 Å and 6 Gd at 3.67 Å. Si has 2 Si at 2.44 Å (106° apart) and 7 Gd at 3.00 to 3.13 Å.", "Formation energy: −0.840 eV per atom, from hcp Gd (space group P6_3/mmc, antiferromagnetic in the lowest state that our search found in r²SCAN0, unlike the real metal) and Si (space group Fd-3m).", "Magnetism: ferromagnetic, with a net moment of 7.77 μB per formula unit (μ₀M = 2.032 T). The moments within atomic spheres, whose radii are about 0.4 of each atom's shortest bond and so grow with it, are Gd 7.31, Si −0.06 μB. r²SCAN searched the magnetic orders from 13 collinear starts, and its best with opposed spins was then relaxed in r²SCAN0 too. In r²SCAN0 that lies 1.1 meV per Gd above parallel spins, give or take 40 on these k-meshes, which is too little to rank them. In r²SCAN itself, the best order with opposed spins lies 2.1 meV per Gd below parallel spins.", "r²SCAN had relaxed the crystal to 22.29 Å³ per atom.", "Band gap (r²SCAN0): none, so it is a metal."]}, "run_times": {"this_calculation": ["r²SCAN single point, 10 runs (8 atoms, spin-polarised): from 9 s (180 k-points, light settings) to 34 s (200 k-points, light settings) on 4 vCPUs, summing to 2.6 min.", "r²SCAN single point, 17 runs (spin-polarised): from 7 s (16 atoms, 90 k-points, light settings) to 40 s (16 atoms, 270 k-points) on 16 vCPUs, summing to 4.2 min.", "r²SCAN relaxation, 4 runs (spin-polarised): from 11 s (8 atoms, 210 k-points, 5 steps) to 27 s (16 atoms, 120 k-points, 6 steps) on 16 vCPUs (AMD EPYC), summing to 77 s.", "r²SCAN0 single point, 2 runs (16 atoms, 63 k-points, spin-polarised): 5.9 to 6.3 min each on 32 vCPUs (AMD EPYC).", "r²SCAN0 single point, 2 runs (8 atoms, 126 k-points, spin-polarised): 4.2 to 11 min each on 16 vCPUs.", "PBEsol+U single point, 4 runs (spin-polarised): from 6 s (8 atoms, 18 k-points) to 10 s (16 atoms, 12 k-points) on 4 vCPUs (Intel Xeon), summing to 30 s.", "PBEsol+U search for the lowest filling of the orbitals, 2 runs (spin-polarised, light settings): 17 s (8 atoms, 18 k-points) and 62 s (16 atoms, 12 k-points) on 4 vCPUs (Intel Xeon).", "r²SCAN0 relaxation (8 atoms, 126 k-points, spin-polarised, 5 steps): 25 min on 16 vCPUs (Intel Xeon).", "r²SCAN0 relaxation (16 atoms, 63 k-points, spin-polarised, 4 steps): 23 min on 32 vCPUs (Intel Xeon).", "Together these used 31 vCPU-hours."]}}